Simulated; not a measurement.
{"formula": "MgZrIrIn", "space_group": "F-43m", "property": "point defect", "of": {"defect": "In vacancy"}, "method": {"name": "DD-RSH-CAM supercell at one k-point, with the atoms held where r²SCAN left them after a search in PBEsol, and corrected for its size", "program": "VASP 6.6.1, with our DFT code for the band gap and the permittivities, and pydefect 0.10.1 for the correction"}, "notes": ["Charges from +3 to −3 were calculated, in a supercell of 52 atoms whose images lie 10.4 Å apart. There, at one mean-value k-point, away from Γ, VASP relaxed ten defect structures with PBEsol, and then, with r²SCAN, the best at each charge that the defect held. A relaxation stops, often at its first step in the second functional, once it is predicted to gain under 4 meV more in the first or 8 meV in the second, and that gain is counted. One that runs out of steps may have up to 50 meV left. The size correction (after Kumagai and Oba) uses a static permittivity of 36.", "This method can miss carriers that trap themselves on low-spin Co in its oxides, so it may miss one on Ir here, and a shallow level may in truth be deep.", "Only the nearest neighbours are listed, so longer bonds may be left out.", "A shallow level's depth isn't the hybrid's own, since the model takes its mass and permittivity from the study in r²SCAN.", "The remaining notes are on the crystal's structure and ground state.", "In an intermetallic compound, boride, carbide or silicide of a transition metal, the gap in r²SCAN can be too wide as well as too narrow."], "caution": "Some of these results are doubtful; see the notes after them.", "structure": {"cell": {"a": 6.596}, "sites": [["Mg", "4a", 0, 0, 0], ["Zr", "4c", 0.25, 0.25, 0.25], ["Ir", "4b", 0.5, 0.5, 0.5], ["In", "4d", 0.75, 0.75, 0.75]], "relaxed_in": "r²SCAN", "starting_structure": "a calculated one from the Open Quantum Materials Database"}, "values": {"host_band_gap_eV": 0.91, "stable_charges": [0, -1, -2, -3], "transition_levels": [{"charges": "0/-1", "above_valence_band_eV": 0.0, "below_conduction_band_eV": 0.91, "kind": "shallow acceptor"}, {"charges": "-1/-2", "above_valence_band_eV": 0.03, "below_conduction_band_eV": 0.88, "kind": "shallow acceptor"}, {"charges": "-2/-3", "above_valence_band_eV": 0.07, "below_conduction_band_eV": 0.84, "kind": "shallow acceptor"}]}, "ground_state": {"method": "r²SCAN", "program": "our DFT code", "energy_above_hull_meV_per_atom": 28, "magnetic_order": "none"}, "notes_on_the_results": {"notes": ["VASP then ran DD-RSH-CAM on two of the defect's structures and on the perfect cell, with the atoms held. Those are the states that were stable in r²SCAN or might become so, and the hybrid hasn't tested any other charge. The valence-band top is the perfect cell's highest level, moved by r²SCAN's step from its k-point to the true top, and the gap of 0.9 eV is DD-RSH-CAM's by our DFT code. These values leave out spin–orbit coupling, which narrows the ground state's gap by 0.02 eV. DD-RSH-CAM's share of exact exchange falls from 100% at short range to 5% at long range, which is the inverse of the crystal's electronic permittivity, and is half way between at 0.3 Å. Where a band edge is made of d levels whose shell isn't full, DD-RSH-CAM's gap can be far too wide: by 1 to 3 eV in the monoxides from MnO to NiO (Liu et al., 2020, J. Phys.: Condens. Matter 32, 015502). In our tests it is 0.7 eV too wide in TiO₂, whose shell is empty, and in LiCoO₂, whose cobalt has no moment, it is 6.5 eV where HSE06 gives 4.2.", "As the Fermi level rises through the gap, the defect's charge goes from 0 to −1, then −2, then −3. (0/−1) is shallow: no deeper state of its hole was found, and a hydrogen-like model with a calculated band mass of 0.71 free-electron masses binds it by under 0.01 eV. (−1/−2) is shallow: no deeper state of its hole was found, and a hydrogen-like model with a calculated band mass of 0.71 free-electron masses binds it by roughly 0.031 eV. (−2/−3) is shallow: no deeper state of its hole was found, and a hydrogen-like model with a calculated band mass of 0.71 free-electron masses binds it by roughly 0.069 eV. No positive state was found to be stable in the gap.", "Counting from the valence-band top, the study from r²SCAN's energies, in HSE06's gap of 1.1 eV, has (0/−1) shallow, under 0.01 eV from the valence-band top by a hydrogen-like model; (−1/−2) shallow, about 0.031 eV from the valence-band top by a hydrogen-like model; (−2/−3) shallow, about 0.069 eV from the valence-band top by a hydrogen-like model.", "At a charge of −3, one Mg atom nearby moves 1.0 Å towards the site, and then has 3 Ir at 2.79 Å, 3 Zr at 2.82 Å, 3 Mg at 3.02 Å and 3 In at 3.20 Å, while 3 other Mg atoms move 1.0 Å towards the site.", "In DD-RSH-CAM some of the charge is in a band at a charge of −2, so that state is left out.", "These further numbers aren't settled. A state at a charge of −2 isn't counted, since some of the charge is in a band. If it is counted, then by DD-RSH-CAM's own states, at −2 and −3, (−2/−3) lies 0.20 eV above the valence-band top. The energy of so spread a hole depends on the cell. At its one k-point, the perfect crystal's highest filled level lies 0.25 eV below the valence-band top, and the hole gains up to 0.11 eV by exchange with itself."], "on_the_method": {"known_error": "This sort of defect wasn't checked systematically, but donors' levels deeper than 0.1 eV were 0.4 eV from measured ones on average, and anion vacancies' 0.2 eV."}}, "run_times": {"this_property": ["Our DFT code, r²SCAN DFPT permittivity and Born charges with their ground state (4 atoms, 6×6×6 k-mesh, further k-points of its own for the field's response): 14 s on 4 vCPUs (AMD EPYC).", "Our DFT code, RPA@r²SCAN dielectric matrix at one q-point with its ground state (4 atoms, 2×2×2 k-mesh, 644 empty bands, 150 eV screening cutoff): 6 s on 4 vCPUs (Intel Xeon).", "Our DFT code, DD-RSH-CAM single point (4 atoms, 6×6×6 k-mesh): 26 s on 16 vCPUs (Intel Xeon).", "Our DFT code, DD-RSH-CAM's screened stand-in single point with band energies (4 atoms, 6×6×6 k-mesh, bands at 2 k-points): 15 s on 16 vCPUs (AMD EPYC).", "Our DFT code, r²SCAN single point (4 atoms, 5×5×5 k-mesh): 4 s on 4 vCPUs (AMD EPYC).", "Our DFT code, HSE06 single point with band energies (4 atoms, 6×6×6 k-mesh, bands at 2 k-points): 23 s on 16 vCPUs (AMD EPYC).", "Our DFT code, r²SCAN single point with band energies (4 atoms, 7×7×7 k-mesh, bands at 4 k-points): 3 s on 4 vCPUs (AMD EPYC).", "Our DFT code, r²SCAN DFPT Γ-point phonons, permittivity and Born charges with their ground state (4 atoms, 6×6×6 k-mesh, further k-points of its own for the field's response): 15 s on 4 vCPUs (AMD EPYC).", "pydefect, finite-size charge corrections, 13 runs: 1 to 2 s each on 4 vCPUs, summing to 25 s.", "Its runs, timed or not, include those on the perfect crystal, and the semilocal search for the defect's structures."]}}